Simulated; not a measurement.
{"formula": "Ca6Zn2Al", "space_group": "Immm", "property": "plasma frequency and Fermi velocity", "method": {"name": "r²SCAN", "program": "The DFT code and BoltzTraP2 26.3.1", "known_error": "In our tests on 28 metals, its plasma frequencies missed the measured ones by 13% in the median and were mostly too high, most of all in the magnets Fe and FeSn, at 1.7 and 2.6 times the measured."}, "notes": ["BoltzTraP2 interpolated the bands from 439 irreducible k-points. The sums over the Fermi surface are at 300 K, without spin–orbit coupling. The plasma frequency is Drude's, unscreened. All electrons are taken to have one mean free path λ, which isn't calculated. Correlations that make electrons heavier are left out.", "These are the figures of the magnetic order that is given, and can change much with that order.", "The remaining notes are on the crystal's structure and ground state.", "r²SCAN can give a metal moments that are too large, or that the real one lacks, and can choose the wrong order."], "caution": "The crystal's structure or ground state is in some doubt; see the notes after the results.", "structure": {"cell": {"a": 9.946, "b": 10.254, "c": 10.916}, "sites": [["Ca", "8l", 0, 0.3152, 0.2503], ["Ca", "8m", 0.1905, 0, 0.1629], ["Ca", "8n", 0.2813, 0.3214, 0], ["Zn", "4g", 0, 0.1866, 0], ["Zn", "4i", 0, 0, 0.3822], ["Al", "2b", 0, 0.5, 0.5], ["Al", "2d", 0.5, 0, 0.5]], "relaxed_in": "r²SCAN", "starting_structure": "a calculated one from the Alexandria database"}, "values": {"plasma_frequency_eV": 2.27, "rms_fermi_velocity_1e5_m_per_s": 3.14, "resistivity_times_mean_free_path_1e-16_ohm_m2": 32.9, "lowest_plasma_frequency_eV": 1.75, "highest_plasma_frequency_eV": 2.67, "resistivity_times_mean_free_path_along_best_axis_1e-16_ohm_m2": 25.4, "resistivity_times_mean_free_path_along_worst_axis_1e-16_ohm_m2": 47.2, "spin_polarisation_of_current_percent": 17}, "ground_state": {"method": "r²SCAN", "program": "dft", "energy_above_hull_meV_per_atom": 19, "magnetic_order": "ferromagnetic", "kind_of_order_is_decided_in_this_method": false}, "notes_on_the_results": {"notes": ["The plasma frequency is 2.67 eV along c, 2.29 along a and 1.75 along b, with a root mean square of 2.27.", "The resistivity times λ is 25.4 × 10⁻¹⁶ Ω m² along c, 32.7 along a and 47.2 along b, with a harmonic mean of 32.9.", "The mean plasma frequency is 1.74 eV for the majority spin and 1.46 eV for the minority spin, which add in squares. In these sums the two spins have 0.28 and 0.33 states per eV and atom, with root-mean-square velocities of 3.55 and 2.75 × 10⁵ m/s. With one relaxation time, the current's spin polarisation is 17%, in favour of the majority spin.", "The remaining notes are on the crystal's structure and ground state.", "The magnetic order is undecided, since no order with opposed spins was tried."]}, "run_times": {"this_property": ["r²SCAN single point with band energies, 7 runs (18 atoms, 192 k-points, spin-polarised): from 1.8 min (bands at 38 k-points) to 3.3 min (bands at 320 k-points) on 16 vCPUs (AMD EPYC), summing to 18 min.", "BoltzTraP2, band interpolation and Boltzmann transport, 4 runs (18 atoms): from 4 s (22 bands, 38 irreducible k-points) to 5 s (23 bands, 439 irreducible k-points) on 4 vCPUs (Intel Xeon), summing to 17 s.", "Together these used 4.8 vCPU-hours."]}}